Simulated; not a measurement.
{"formula": "Cd4GeSe6", "space_group": "Cc", "property": "band gap", "method": {"name": "HSE06, without phonons or spin–orbit coupling, but for the values that name the coupling", "program": "dft", "known_error": "In our tests on 150 semiconductors to which it gave 1 to 4 eV, HSE06 missed the measured gap by 0.3 eV on average, and was up to about 1 eV too narrow in ionic ones."}, "notes": ["In our tests on 16 gaps under 4 eV, HSE06 with the coupling was 0.2 eV narrower than measured on average, and it can be 1 eV narrower in an ionic crystal."], "values": {"band_gap_eV": 1.66, "gap_type": "direct", "valence_top_at": "Γ", "conduction_bottom_at": "Γ", "least_direct_gap_eV": 1.66, "band_gap_with_spin_orbit_eV": 1.6}, "measured": ["Measured: band gap 1.77 eV (single crystal, direct, photocurrent quantum yield spectra)."], "structure": {"cell": {"a": 12.893, "b": 7.439, "c": 12.89, "beta": 109.88}, "sites": [["Cd", "4a", 0, 0.0755, 0], ["Cd", "4a", 0.1323, 0.2993, 0.3418], ["Cd", "4a", 0.3142, 0.3891, 0.6925], ["Cd", "4a", 0.3423, 0.1061, 0.0075], ["Ge", "4a", 0.066, 0.2315, 0.7558], ["Se", "4a", 0.1074, 0.4852, 0.6684], ["Se", "4a", 0.1442, 0.2818, 0.9456], ["Se", "4a", 0.1452, 0.0178, 0.2041], ["Se", "4a", 0.3215, 0.2476, 0.5064], ["Se", "4a", 0.3749, 0.2588, 0.2064], ["Se", "4a", 0.4473, 0.2708, 0.8859]], "relaxed_in": "r²SCAN+rVV10", "starting_structure": "a measured one from the Crystallography Open Database"}, "ground_state": {"method": "r²SCAN+rVV10", "program": "dft", "energy_above_hull_meV_per_atom": 1, "band_gap_eV": 1.18, "magnetic_order": "none"}, "notes_on_the_results": {"notes": ["The gap with spin–orbit coupling is HSE06's, less the 0.06 eV that the coupling takes from the gap in r²SCAN on this structure."]}, "run_times": {"this_property": ["HSE06 single point with band energies (22 atoms, 30 k-points, bands at 4 k-points): 64 s on 32 vCPUs (AMD EPYC).", "r²SCAN single point, 2 runs (22 atoms): 24 s (18 k-points) and 60 s (64 k-points) on 4 vCPUs.", "r²SCAN single point with band energies (22 atoms, 18 k-points, bands at 60 k-points): 25 s on 16 vCPUs (AMD EPYC).", "r²SCAN single point with band energies (22 atoms, 18 k-points, bands at 5 k-points): 50 s on 4 vCPUs (Intel Xeon 6975P-C).", "r²SCAN+SOC single point with band energies (22 atoms, 18 k-points, with a search for the band edges over many further k-points): 6.2 min on 16 vCPUs (Intel Xeon).", "Together these used 2.5 vCPU-hours.", "Of these, the runs added for a study of the band edges with spin–orbit coupling (methods run: r²SCAN, r²SCAN+SOC) used 1.9 vCPU-hours.", "A calculation may also rest on runs that weren't added for it."]}}